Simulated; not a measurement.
{"formula": "TiCrSi", "space_group": "P4/nmm", "property": "magnetic ordering temperature, exchange couplings and magnons", "method": {"name": "r²SCAN linear response, with a classical Monte Carlo", "program": "The DFT code and UppASD 6.0.2"}, "notes": ["The spins are turned slightly, with all the electrons free to relax, and the energy is mapped on E = −Σ J e·e over pairs of unit vectors, so a positive J favours parallel spins.", "The Curie–Weiss temperature is much rougher than an ordering temperature, and can have the wrong sign where couplings compete.", "A coupling's neighbours are the number of such pairs that an atom of its first site has, on average.", "The remaining notes are on the crystal's structure and ground state.", "r²SCAN puts the magnetic metals Cr, Fe and Co too low in energy beside many of their compounds, so one that has been made can seem unstable, most of all where that element is among its competing phases.", "r²SCAN can give a metal moments that are too large, or that the real one lacks, and can choose the wrong order.", "r²SCAN's large moments on Cr made several metals' volumes over 5% too large in our tests."], "caution": "Some of these results are doubtful; see the notes after them.", "values": {"neel_temperature_K": 1700, "mean_field_temperature_K": 2720, "curie_weiss_temperature_K": -2340, "model_keeps_the_order": true, "magnon_bandwidth_meV": 621, "fastest_magnon_speed_km_per_s": 160, "slowest_magnon_speed_km_per_s": 130, "mean_spins_with_what_they_induce_μB": {"Cr": 2.46}, "chief_couplings": [{"pair": "Cr–Cr", "distance_Å": 2.52, "neighbours": 4, "spins": "opposed", "J_meV": -161.6}, {"pair": "Cr–Cr", "distance_Å": 3.57, "neighbours": 4, "spins": "parallel", "J_meV": -2.6}, {"pair": "Cr–Cr", "distance_Å": 5.04, "neighbours": 4, "spins": "parallel", "J_meV": 14.9}, {"pair": "Cr–Cr", "distance_Å": 5.64, "neighbours": 8, "spins": "opposed", "J_meV": 3.1}, {"pair": "Cr–Cr", "distance_Å": 7.68, "neighbours": 8, "spins": "opposed", "J_meV": -2.5}]}, "structure": {"origin_choice": 2, "cell": {"a": 3.567, "c": 6.799}, "sites": [["Ti", "2c", 0.25, 0.25, 0.3563], ["Cr", "2a", 0.75, 0.25, 0], ["Si", "2c", 0.25, 0.25, 0.7363]], "relaxed_in": "r²SCAN", "starting_structure": "a calculated one from the Alexandria database"}, "ground_state": {"method": "r²SCAN", "program": "dft", "energy_above_hull_meV_per_atom": 27, "magnetic_order": "antiferromagnetic"}, "notes_on_the_results": {"notes": ["The state that began with all its spins parallel has lost its moments, and lies 179 meV per spin above this order in r²SCAN, which is far less than parallel spins do in the model. So its spins don't follow the model, and none of these values can be relied on.", "In this calculation it is a metal.", "All of one atom's couplings add up to: Cr +703 meV. In such a sum each counts as positive where it favours this order. The model fades them out between 12 and 24 Å, and each sum is of the faded ones, though the chief couplings are given whole. In the model, parallel spins lie 655 meV per spin above this order, with the structure held.", "In the model this order is stable against every small turn, so no spiral, canting or other order lies lower.", "The magnons are from linear spin-wave theory without anisotropy. The higher magnons would be broadened by the electrons' spin flips.", "The response is on a k-mesh of 648 points, with a smearing of 0.1 eV.", "A metal's distant couplings converge slowly. In our test on 142 metals of up to 16 atoms, by the force theorem, a k-mesh 1.5 times as fine, with the couplings faded out by 36 Å, changed the mean-field temperature by a median 1%. It changed those stiffnesses and magnon speeds that we would give as values by a median 3%, and one in ten by over 14%, and it reversed the order's stability against small turns in 9 of the metals.", "The remaining notes are on the crystal's structure and ground state.", "Another structure of this formula, one built by analogy with a form of HfCrSi, in space group Pnma, lies 17 meV per atom below the crystal."]}, "run_times": {"this_property": ["r²SCAN single point (12 atoms, 98 k-points, spin-polarised, light settings): 9 s on 4 vCPUs (AMD EPYC).", "r²SCAN single point with exchange couplings (12 atoms, 648 k-points, spin-polarised): 6.3 min on 8 vCPUs (Intel Xeon).", "UppASD, classical Heisenberg Monte Carlo temperature scan with the model's ground state and spin waves (4 spins and 2,724 couplings per cell, supercells of some thousands of spins): 10 min on 4 vCPUs (Intel Xeon).", "Together these used 91 vCPU-minutes."]}}